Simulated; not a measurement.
{"formula": "La2Cu2Ga", "space_group": "Immm", "property": "orbital make-up of the electronic states", "method": {"name": "r²SCAN, with Löwdin's projections of the states", "program": "our DFT code", "known_error": "In our tests on 61 crystals, our DFT code and VASP agreed within 0.05 eV on a centre and 1 point on a share nine times in ten, but another choice of orbitals often changes a share by 10 to 60% of itself, and typically moves a centre by 0.1 eV, or by 0.3 for an early metal's d and 0.7 for a metal's p."}, "notes": ["Our DFT code projects the states on free atoms' orbitals, made orthogonal by Löwdin's method, and our own script averages over energy, so counts and shares are approximate.", "A shell's centre is the mean energy of the middle 80% of its filled states, over all its element's atoms, and its marks are the means around their 10% and 90% points. Its count includes its share of the bonds, so a formally empty shell has one too.", "Energies are from the Fermi level, and states are counted down to −12 eV, or −17 for La 5d, Ga 4s and Ga 4p. A shell may have gaps between its marks, so its centre is a mean and needn't be a level. Weight in a distant band can pull a mark far out, and the centre too.", "Densities of states are of both spins, and are converged to about 5%, except beside narrow peaks and in dips. Those at the Fermi level are averaged over about 0.1 eV, so beside a steep edge they take in its tail.", "The rest of the states lies in shells that aren't named, such as most elements' outer s, or in no orbital, as between the atoms. Most metals' empty p shells aren't projected on, so their neighbours' counts and shares take in part of that weight.", "The d shell of La is wide enough to take in part of the neighbours' states, so its weight in the filled states and at the Fermi level can be too high.", "The f shell of La is empty in the free atom, so its count is mixed in from other states, and its weight in the filled states and at the Fermi level depends much on the projection."], "caution": "The crystal's structure or ground state is in some doubt; see the notes after the results.", "values": {"filled_shells": {"La 5d": {"electrons_per_atom": 2.3, "centre_eV": -1.93, "lower_mark_eV": -5.1, "upper_mark_eV": -0.2}, "La 4f": {"electrons_per_atom": 0.2, "centre_eV": -1.47, "lower_mark_eV": -3.8, "upper_mark_eV": -0.1}, "Cu 3d": {"electrons_per_atom": 9.7, "centre_eV": -3.3, "lower_mark_eV": -3.8, "upper_mark_eV": -2.6}, "Ga 4s": {"electrons_per_atom": 1.2, "centre_eV": -6.4, "lower_mark_eV": -7.4, "upper_mark_eV": -2.5}, "Ga 4p": {"electrons_per_atom": 2.5, "centre_eV": -2.01, "lower_mark_eV": -4.5, "upper_mark_eV": -0.4}}, "states_at_the_fermi_level_per_eV_per_atom": 0.95, "mean_states_per_eV_per_atom_in_ranges_from_the_fermi_level": {"−1.5 to 0 eV": 0.68, "−0.3 to 0 eV": 0.72, "0 to 0.3 eV": 0.9, "0 to 1.5 eV": 0.91}, "shares_at_the_fermi_level_percent": {"La 5d": 62, "Ga 4p": 12, "La 4f": 6, "Cu 3d": 5, "Ga 4s": 1, "the rest": 13}, "states_at_the_fermi_level_per_eV_per_atom_of_its_element": {"La 5d": 1.48, "La 4f": 0.15, "Cu 3d": 0.12, "Ga 4s": 0.063, "Ga 4p": 0.58}}, "structure": {"cell": {"a": 4.333, "b": 5.51, "c": 9.197}, "sites": [["La", "4i", 0, 0, 0.303], ["Cu", "4g", 0, 0.2586, 0], ["Ga", "2b", 0, 0.5, 0.5]], "relaxed_in": "r²SCAN", "starting_structure": "a calculated one from the Alexandria database"}, "ground_state": {"method": "r²SCAN", "program": "our DFT code", "energy_above_hull_meV_per_atom": 48, "magnetic_order": "none", "kind_of_order_is_decided_in_this_method": false}, "notes_on_the_results": {"notes": ["Within 1.5 eV of the Fermi level the density of states, per eV and atom and averaged over about 0.1 eV, is highest (1.12) at +1.30 eV. It stays above half of that from −0.23 to +1.43 eV. Within 1.5 eV of the Fermi level it is lowest (0.47) at the upper end of that range.", "The remaining notes are on the crystal's structure and ground state.", "Learned potentials relaxed some other structures of this formula and put them higher, and DFT didn't calculate them, so one may still be lower.", "The magnetic order is undecided, since the lowest states are too close to rank with confidence."]}, "run_times": {"this_property": ["Our DFT code, r²SCAN single point with density of states (5 atoms, 9×9×9 k-mesh, 17×17×17 k-mesh for the density of states): 22 s on 16 vCPUs (AMD EPYC)."]}}